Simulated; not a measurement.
{"formula": "ZnAlPSe", "space_group": "R3m", "property": "point defect", "of": {"defect": "P on Se's site"}, "method": {"name": "r²SCAN supercell at one k-point, searched from several starting structures in PBEsol, corrected for its size, and set against HSE06's band edges", "program": "VASP 6.6.1, with our DFT code for the band edges and the permittivity, and pydefect 0.10.1 for the correction"}, "notes": ["Charges from +1 to −1 were calculated, in a supercell of 48 atoms whose images lie 10.4 Å apart. There, at one mean-value k-point, away from Γ, VASP relaxed nine defect structures with PBEsol, and then, with r²SCAN, the best at each charge that the defect held. A relaxation stops, often at its first step in the second functional, once it is predicted to gain under 4 meV more in the first or 8 meV in the second, and that gain is counted. One that runs out of steps may have up to 50 meV left. The size correction (after Kumagai and Oba) uses a static permittivity of 9.4 to 9.6 by axis.", "The remaining notes are on the crystal's structure and ground state.", "The gap in r²SCAN is typically 20 to 30% too narrow, by our tests."], "caution": "Some of these results are doubtful; see the notes after them.", "values": {"host_band_gap_eV": 2.91, "stable_charges": [0, -1], "transition_levels": [{"charges": "0/-1", "above_valence_band_eV": 0.28, "below_conduction_band_eV": 2.63}], "formation_energy_with_fermi_level_at_valence_band_top_eV": {"+1": 1.28, "0": 1.21, "-1": 1.49}, "formation_energy_with_fermi_level_in_mid_gap_eV": 0.03, "growth_for_these_energies": {"favours_the_defect": "most", "chemical_potentials_from_elements_at_0_K_eV": {"P": -0.4, "Se": -1.51}, "in_equilibrium_with": ["the phases into which the crystal would decompose, in its place", "solid ZnSe from the Materials Project", "solid ZnP₂ from the Materials Project", "solid Zn₃P₂ from the Materials Project"]}, "opposite_growth": {"chemical_potentials_from_elements_at_0_K_eV": {"P": -1.42, "Se": -1.7}, "in_equilibrium_with": ["the phases into which the crystal would decompose, in its place", "elemental Zn", "solid AlP from the Materials Project", "solid ZnSe from the Materials Project", "solid ZnAl₂Se₄ from the Materials Project"], "adds_to_formation_energy_eV": 0.83}, "unpaired_electrons": {"0": 1, "-1": 0}}, "structure": {"cell": {"a": 3.924, "c": 19.337}, "sites": [["Zn", "3a", 0, 0, 0], ["Al", "3a", 0, 0, 0.4908], ["P", "3a", 0, 0, 0.1207], ["Se", "3a", 0, 0, 0.617]], "relaxed_in": "r²SCAN", "starting_structure": "a calculated one, made by putting other elements into a structure from the Materials Project or the Crystallography Open Database and relaxing it with the learned potential PET-OMat"}, "ground_state": {"method": "r²SCAN", "program": "our DFT code", "energy_above_hull_meV_per_atom": 9, "magnetic_order": "none"}, "notes_on_the_results": {"notes": ["Aligned by the mean electrostatic potential, HSE06's valence-band top lies 0.33 eV below r²SCAN's, and its conduction-band bottom 0.10 eV above r²SCAN's, whose gap is 2.49 eV with the supercell's settings. Unless it is said below, a deep level stays put while those edges move, so its depth changes by that edge's shift.", "No positive state was found to be stable in the gap (though the crossing (+1/0) lies only 0.08 eV inside the valence band). At a charge of 0 the hole has a wide orbital made of the band's own states, so that hole's energy is counted from the valence-band top, and moves with it from r²SCAN to HSE06.", "At a charge of −1, it has 3 Zn at 2.30 Å and 1 Al at 2.32 Å, where Se had 1 Al at 2.44 Å and 3 Zn at 2.46 Å. At a charge of 0, with one unpaired electron, it has 3 Zn at 2.29 to 2.33 Å and 1 Al at 2.35 Å, where Se had 1 Al at 2.44 Å and 3 Zn at 2.46 Å.", "At a charge of +1 it or the atoms near it can rearrange, but the best such structure that was found misses being stable by 0.08 eV where it comes nearest: it has 2 Zn at 2.32 to 2.35 Å, 1 Al at 2.41 Å and 1 Se at 2.42 Å, where Se had 1 Al at 2.44 Å and 3 Zn at 2.46 Å (of which 1 Zn is now 3.47 Å away), and lies 0.8 Å off the site, and one Se atom has moved 0.8 Å towards the defect's site.", "These energies put the crystal 9 meV per atom above its competing phases of other formulas, which is within the functional's error, so it is taken as level with them, which narrows the chemical potentials' range or fixes them.", "The following capture's numbers are only for information, and aren't settled, since a carrier has a wide orbital, which so small a cell confines. At a charge of 0 the defect can capture an electron from the conduction-band bottom, which frees 2.63 eV. The atoms then move, by 0.7 amu^½ Å in mass-weighted distance, and give 0.10 eV to phonons, so the emission peaks at 2.53 eV. Of that relaxation, 0.06 eV is the correction for the cell's size, mostly for the ions' polarisation beyond it. The motion and its forces are only those within the cell. They relax too little within the cell for the phonons' energy to be told from noise, but by a classical estimate the band is 0.17 eV wide at half its height at 300 K. As it came, that energy is 38 meV, for a Huang–Rhys factor of 2.6, which is only for information. The two states' parabolas cross 16.4 eV up, which is the classical barrier to capture without light. Any error in HSE06's gap passes into these energies.", "With the Fermi level less than 1.43 eV below the conduction-band bottom its energy is below zero, so it would form until it had pushed the Fermi level back.", "Only the nearest neighbours are listed, so longer bonds may be left out. HSE06 often makes so wide a gap too narrow, by a few tenths of an eV or, in the widest, by over 2 eV, so levels may lie further from one edge or both than is given, and one just inside the true gap may be missed. The edges' error also passes into the formation energies of charged states, and of those with a shallow or localised carrier."], "on_the_method": {"known_error": "This sort of defect wasn't checked systematically, but donors' levels deeper than 0.1 eV were 0.4 eV from measured ones on average, and anion vacancies' 0.6 eV; formation energies were 0.5 eV off for Schottky and Frenkel pairs, nearly all in halides, and a like calculation of neutral oxygen vacancies was 0.8 eV off."}}, "run_times": {"this_property": ["Our DFT code, r²SCAN single point (4 atoms, 108 k-points): 4 s on 4 vCPUs (Intel Xeon 6975P-C).", "Our DFT code, HSE06 single point (4 atoms, 108 k-points): 13 s on 16 vCPUs (AMD EPYC).", "Our DFT code, r²SCAN single point with band energies (4 atoms, 256 k-points, bands at 4 k-points): 7 s on 4 vCPUs (AMD EPYC).", "Our DFT code, r²SCAN DFPT Γ-point phonons, permittivity and Born charges with their ground state (4 atoms, 196 k-points, further k-points of its own for the field's response): 34 s on 4 vCPUs (AMD EPYC).", "pydefect, finite-size charge corrections, 10 runs: 2 to 3 s each on 4 vCPUs (AMD EPYC), summing to 21 s.", "Its runs, timed or not, include those on the perfect crystal, and any on an element, but not those behind its hull of competing phases."]}}